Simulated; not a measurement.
{"formula": "Y6PSe2S3", "space_group": "C2/m", "property": "electric field gradients and quadrupole couplings", "method": {"name": "r²SCAN", "program": "dft", "known_error": "In our tests on 74 crystals, 83 quadrupole couplings of various elements lay typically 10% from the measured ones, and within 25% four times in five, though small ones can be far off."}, "notes": ["The gradients are for atoms at rest. Vzz is the tensor's principal value of largest size. A coupling is the size of eQVzz/h, for the isotope's tabulated quadrupole moment Q (Stone, IAEA, INDC(NDS)-0833, 2021). A site's number counts its element's sites in the structure's order."], "caution": "Some of these results are doubtful; see the notes after them.", "values": {"sites": {"Y1": {"Vzz_1e21_V_per_m2": -3.03, "asymmetry": 0.1}, "Y2": {"Vzz_1e21_V_per_m2": -2.87, "asymmetry": 0.09}, "P": {"Vzz_1e21_V_per_m2": -0.09, "asymmetry": 0.45}, "Se": {"Vzz_1e21_V_per_m2": 1.14, "asymmetry": 0.3}, "S1": {"Vzz_1e21_V_per_m2": 1.84, "asymmetry": 0.32, "Vzz_axis": "towards a neighbouring Y", "isotope": "33S", "quadrupole_coupling_size_MHz": 3.09, "highest_NQR_line_MHz": 1.57}, "S2": {"Vzz_1e21_V_per_m2": -1.21, "asymmetry": 0.45, "Vzz_axis": "at 18° to its shortest bond (to Y)", "isotope": "33S", "quadrupole_coupling_size_MHz": 2.04, "highest_NQR_line_MHz": 1.05}}}, "structure": {"cell": {"a": 6.906, "b": 11.977, "c": 6.88, "beta": 109.51}, "sites": [["Y", "4i", 0.2291, 0, 0.7388], ["Y", "8j", 0.2444, 0.1583, 0.2598], ["P", "2a", 0, 0, 0], ["Se", "4g", 0, 0.3338, 0], ["S", "2d", 0, 0.5, 0.5], ["S", "4h", 0, 0.1721, 0.5]], "relaxed_in": "r²SCAN", "starting_structure": "a calculated one from the Alexandria database"}, "ground_state": {"method": "r²SCAN", "program": "dft", "energy_above_hull_meV_per_atom": 11, "magnetic_order": "none"}, "notes_on_the_results": {"notes": ["By Löwdin's projections, S1's p orbital along the axis of Vzz holds 1.57 electrons, and the two across it 1.58 each on average; S2's p orbital along the axis of Vzz holds 1.58 electrons, and the two across it 1.57 each on average. These counts move charge from anions to cations, so they compare only between sites with like neighbours, and to about 0.03 electron. In our tests an imbalance of under 0.2 electron followed the gradient poorly.", "At Y1, Y2, P and Se, a coarser mesh of k-points may change the gradient by up to a quarter, or by 0.04 × 10²¹ V/m² where it is small."]}, "run_times": {"this_property": ["r²SCAN single point with electric field gradients, 2 runs (12 atoms): 13 s (7×7×7 k-mesh) and 22 s (810 k-points) on 16 vCPUs (AMD EPYC).", "r²SCAN single point (12 atoms, 7×7×7 k-mesh): 17 s on 16 vCPUs (AMD EPYC).", "Together these used 14 vCPU-minutes."]}}